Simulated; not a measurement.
{"formula": "Cs2Hg2UCl6", "space_group": "C2/m", "property": "band gap", "method": {"name": "HSE06, without phonons or spin–orbit coupling", "program": "dft", "known_error": "We have no test on such magnets, and in our tests on four magnetic dioxides of actinides HSE06 missed the measured gap by 0.3 eV on average."}, "notes": ["The least direct gap is taken within one spin.", "Spin–orbit coupling, which is left out, splits a partly filled f shell, and may change this gap markedly.", "Coordinates of k are in the reciprocal axes of the conventional cell.", "The remaining notes are on the crystal's structure and ground state.", "A partly filled 5f shell has several states in r²SCAN, and a calculation can end in one that is up to 0.1 eV per atom above the lowest, with another gap and another ranking of the magnetic orders.", "The ground state's moments on uranium are the spins alone, without the orbital moments that spin–orbit coupling brings. The real moments on uranium, and their order, may be quite different, or they may vanish.", "r²SCAN puts the filled 5f levels of uranium too high and the empty ones too low, so the real gap may be much wider than r²SCAN's, as it was by 1.5 to 2 eV in our tests of three dioxides.", "r²SCAN+rVV10 can choose the wrong magnetic order, or give one to a crystal that really has none."], "caution": "Some of these results are doubtful; see the notes after them.", "values": {"band_gap_eV": 2.96, "gap_type": "indirect", "valence_top_at": "Γ", "conduction_bottom_at": "zone-boundary point k = (0, 0, 0.5)", "least_direct_gap_eV": 3.01, "least_direct_gap_at": "zone-boundary point k = (0.5, 0.5, 0)", "band_gap_with_spin_orbit_eV": null}, "structure": {"cell": {"a": 8.57, "b": 15.717, "c": 6.543, "beta": 121.52}, "sites": [["Cs", "4g", 0, 0.3328, 0], ["Hg", "4h", 0, 0.1975, 0.5], ["U", "2a", 0, 0, 0], ["Cl", "4i", 0.19, 0, 0.7845], ["Cl", "8j", 0.2329, 0.1199, 0.2655]], "relaxed_in": "r²SCAN+rVV10", "starting_structure": "a calculated one from the Alexandria database"}, "ground_state": {"method": "r²SCAN+rVV10", "program": "dft", "energy_above_hull_meV_per_atom": 137, "band_gap_eV": 1.18, "band_gap_with_spin_orbit_eV": 1.01, "magnetic_order": "ferromagnetic", "kind_of_order_is_decided_in_this_method": false}, "notes_on_the_results": {"notes": ["Both edges belong to the majority spin.", "HSE06's state is the lower of two that were found with the d or f orbitals filled differently, by 3 meV per atom.", "HSE06 with spin–orbit coupling isn't set up here for magnets. The change that the coupling makes in r²SCAN+rVV10 would leave a gap of 2.79 eV, but what it does to this partly filled shell there needn't hold in HSE06.", "The remaining notes are on the crystal's structure and ground state.", "The crystal's relaxation moved far from the starting structure.", "The crystal's strongest bonds, judged by their lengths, formed layers before its relaxation, and now form a three-dimensional network.", "The magnetic order is undecided, since the lowest states are too close to rank with confidence.", "A run with spin–orbit coupling can settle in several states, so it was started both afresh and from the saved density of a run without the coupling. The start from the density gives the values with the coupling, since it ended 41 meV per uranium atom below the fresh start, which had a gap of 0.90 eV. These starts can't rule out a still lower state. Each run that read the density was on the DFT code, and its time includes a repeat of the run that saved it."]}, "run_times": {"this_property": ["HSE06 single point with band energies, 2 runs (11 atoms, 24 k-points, bands at 2 k-points, spin-polarised): 8.2 to 24 min each on 16 vCPUs (Intel Xeon).", "PBEsol+U single point, 2 runs (11 atoms, 9 k-points, spin-polarised): 12 to 98 s each on 4 vCPUs (Intel Xeon).", "PBEsol+U search for the lowest filling of the orbitals (11 atoms, 9 k-points, spin-polarised, light settings): 2.4 min on 4 vCPUs (Intel Xeon).", "Together these used 8.8 vCPU-hours."]}}